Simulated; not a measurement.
{"formula": "Zr6BSb2", "space_group": "P-62m", "property": "optical response and colour of a metal", "method": {"name": "r²SCAN", "program": "dft", "known_error": "In our tests on 21 metals, its reflectance near 633 nm missed the measured one by 4 percentage points in the median, but by 19 to 28 in copper, TiN and AuAl₂, and in an earlier test by 38 in VN."}, "notes": ["The spectrum is that of independent particles, without local fields or spin–orbit coupling. The free electrons' damping isn't calculated, but taken as 0.1 eV. The transitions between bands are smeared by 0.1 eV, and their lifetimes, which would smooth peaks and dips, are left out.", "A reflectance is a flat surface's at normal incidence, and the colour is that of its mirror reflection in daylight. They and ε are means over polarisations. The film is free-standing and has that mean ε, and the sunlight is AM1.5G. The sphere is far smaller than the wavelength, and a value for a range is a mean over photon energy. The dip is the lowest clear local minimum from 390 to 750 nm, and its place is only rough.", "The lowest plasmon is taken as the first energy at which ε₁ rises through zero with an ε₂ under 2, or under 5 if that zero is sharp. The strongest peak of energy loss can lie far higher. Over 8 eV ε₁ often grazes zero, so the plasmon can be many eV wide, and another zero could have counted. Its energy hasn't been tested against measurement."], "values": {"unscreened_plasma_energy_of_free_electrons_eV": 2.12, "least_unscreened_plasma_energy_over_polarisations_eV": 1.16, "polarisation_of_plasmon_and_onset": "along c", "lowest_plasmon_eV": 17.18, "interband_onset_eV": null, "reflectance_percent": {"450 nm": 38, "550 nm": 53, "633 nm": 55, "650 nm": 55}, "permittivity_at_633_nm": {"ε1": 0.6, "ε2": 22}, "dip_in_reflectance": {"wavelength_nm": 460, "reflectance_percent": 38}, "interband_ε2": {"0.5 eV": 35, "0.75 eV": 33, "1 eV": 33, "1.25 eV": 37, "1.5 eV": 31, "2 eV": 21, "3 eV": 15, "5 eV": 8.5}, "colour_CIELAB": {"L*": 77, "a*": 1, "b*": 12, "C*": 12}, "sunlight_absorbed_by_an_opaque_piece_percent": 46, "daylight_through_a_10_nm_film_percent": 27, "width_of_hyperbolic_range_eV": 0.0, "absorption_of_a_small_sphere_in_water_um2_per_um3": {"400 to 700 nm": 14, "700 to 1350 nm": 4.0}, "mean_interband_ε2_from_800_to_2500_nm": 34}, "structure": {"cell": {"a": 7.557, "c": 3.755}, "sites": [["Zr", "3f", 0.3935, 0, 0], ["Zr", "3g", 0.7689, 0, 0.5], ["B", "1a", 0, 0, 0], ["Sb", "2d", "1/3", "2/3", 0.5]], "relaxed_in": "r²SCAN", "starting_structure": "a guess, made by putting other elements into another crystal's structure, and relaxing or resizing it with learned potentials"}, "ground_state": {"method": "r²SCAN", "program": "dft", "energy_above_hull_meV_per_atom": 0, "magnetic_order": "none"}, "notes_on_the_results": {"notes": ["The free electrons' plasma energy is 2.12 eV (1.2 across c and 3.3 along c). The plasmon is given for light polarised along c, where the crystal conducts best. That polarisation's ε₁ first rises through zero at 0.59 eV, but with an ε₂ of 27 that is too damped to count as a plasmon. The lowest zero that is sharp, or has little loss, is the plasmon at 17.18 eV.", "Up to 8 eV, the mean ε₂ of the transitions between bands has local peaks of 37 at 1.2 eV, 16 at 3.1 eV and 10 at 7.0 eV. For light polarised along c, the ε₂ of the transitions between bands is already over 1 at 0.3 eV, the lowest energy that is looked at, so no onset is given. A clear window, in which it stays under 1 just above the plasmon, is looked for only where the plasmon lies under 5 eV.", "At 633 nm, depending on the polarisation, it reflects 53% across c and 58% along c, a contrast of 5 points.", "Between 0.5 and 5 eV, a small sphere of it in water absorbs with its most prominent peak at 2.44 eV, where its cross-section for each volume is 20 μm² per μm³ and ε is 0.18 + 11i for the polarisation that absorbs most. By 5 eV that cross-section has risen further, to 57. The sphere's plasmon needs ε₁ near −3.5 and a small ε₂.", "From 6.27 eV to 7.00 eV, ε₁ is negative for one polarisation and positive for another, and that is the widest of several such stretches. But to count as hyperbolic it has to be larger in size than ε₂ in both, and no such range is 0.05 eV wide. Within that stretch it comes nearest at 6.85 eV, where ε is −1.6 + 9.1i across c and 1.6 + 9.3i along c."]}, "run_times": {"this_property": ["r²SCAN single point with independent-particle optics (9 atoms, 432 k-points, 137 bands, k·p interpolation between the k-points): 89 s on 4 vCPUs (AMD EPYC)."]}}